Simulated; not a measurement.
{"material": "amorphous SiO₂/largely crystalline HfO₂ with an oxide layer of 50% In and 50% Mo", "family": "dipole layers between amorphous silica and largely crystalline hafnia", "design": {"dopant": "Mo", "codopant": "In", "share": 50}, "added_cations_1e14_per_cm2": {"In": 3.63, "Mo": 3.63}, "method": "Learned potentials made this structure. NEP89 quenched the two films, and PET-MAD relaxed them, and then, with every mass set to 25 u, melted the middle of the stack at 5000 K, held it at 3200 K for 4.5 ps, cooled it to 1400 K in 9 ps and then to 100 K, and relaxed it. r²SCAN at 500 eV (PAW, Γ point, dipole correction) then relaxed it for up to 12 steps, towards 0.12 eV/Å. Atoms tagged 0 stayed where the potentials put them, and those tagged 2 moved as one body. The undoped stacks' and crystalline oxides' values were calculated beforehand in the DFT code, with the same PAW files. A threshold shift is the vacuum step of a blank, which is the same stack with a layer of HfO₂, less this stack's.", "check_against_measurements": "This method missed its check: for six elements, differences between mean shifts were 0.32 V off, where 0.25 was allowed and predicting no change gives 0.44. That supports a large change's direction, and not its size. The other quantities are unchecked. No measured shift was compared for In. No measured shift was compared for Mo.", "limits": "There is no silicon channel, gate metal or fixed charge, and the layer was put at the interface by hand. The potentials have no explicit long-range electrostatics. PET-MAD's energies favour large dipoles more than r²SCAN's do, so it probably exaggerates differences between layers. The slab's free faces can set its gap. The melt's height is fixed by an assumed volume for each oxide, which the added thickness mostly repeats.", "note": "This is one small glass. Its step scatters from glass to glass by 0.6 to 1.2 V, depending on the layer, so only the mean of many is a prediction. A state's shares are as the DFT code divides it among the atoms, and another division would give other shares.", "zero_of_the_shifts": "The blank only adds HfO₂ to HfO₂, which should shift nothing, yet its vacuum step lies 0.26 ± 0.05 V from that of the stack with no layer, for an unknown cause. So the zero of these shifts is unsure by about that much, and those from the blank were mostly more negative than the measured ones. This layer's mean shift is negative from the blank and positive from the stack with no layer, so the calculation doesn't show which way it moves a threshold.", "threshold_shift_of_all_cells_V": {"mean": -0.236, "standard_error": 0.079, "cells": 126, "mean_from_the_stack_with_no_layer": 0.022}, "r2SCAN": {"vacuum_step_hafnia_less_silica_eV": -1.443, "slab_gap_eV": 2.365, "highest_filled_state_shares": {"O": 0.94, "Si": 0.0, "Hf": 0.05, "Mo": 0.0, "In": 0.0}, "lowest_empty_state_shares": {"O": 0.35, "Si": 0.0, "Hf": 0.05, "Mo": 0.6, "In": 0.0}, "threshold_shift_V": 0.353, "largest_force_left_eV_per_angstrom": 0.09, "dopants": {"In": {"effective_coordination_number": 4.3, "oxygen_bond_angstrom": 2.084, "share_of_its_oxygens_on_Si": 0.35, "share_of_its_oxygens_on_Hf": 0.47}, "Mo": {"effective_coordination_number": 4.13, "oxygen_bond_angstrom": 1.799, "share_of_its_oxygens_on_Si": 0.06, "share_of_its_oxygens_on_Hf": 0.65}}, "Si_O_Si_bridges": 46, "oxygens_on_one_Si": 5, "O_O_bonds": 0}, "structure_from_the_learned_potentials": {"cell_angstrom": [10.5, 10.5, 30.0], "elements": "O O O Si O O Si Si O O O O O O Si O O Si Si O O O Si O O Si Si Si Si O O O Si Si O O O O O O O O O Si O Si O O O O O O Si Si Si O Si O Si O Si O O Si O Si Si O O O O O O O Hf Hf O O O Hf O O O Hf O Hf Hf O O O O Hf O Hf O O Hf O Hf O Hf O O Hf O Hf O O O O O O Hf O O O O Hf Hf Hf O O O O O Hf O Hf O O O Hf Hf Hf O O Hf O Hf O O O O O Mo O Mo O O In O Mo O O O O O In In In O O O O O Mo O O O O", "tags": "01010100010011000111100111110000001010000111001100110011100000001111001121211112211112222111111121111222212212222111221122211112121121122122112111111111111111111111111111", "positions_angstrom": [[1.491, 1.993, 8.82], [2.284, 3.887, 10.39], [9.067, 2.102, 5.314], [4.862, 8.997, 11.668], [9.126, 8.83, 7.472], [3.168, 5.307, 12.319], [10.117, 4.784, 8.196], [3.852, 3.66, 6.483], [1.049, 8.034, 7.538], [5.0, 8.769, 10.07], [8.272, 7.332, 5.471], [5.706, 0.946, 8.041], [7.374, 2.223, 9.682], [0.272, 10.136, 9.065], [5.2, 6.271, 7.098], [8.322, 10.027, 5.276], [3.523, 3.583, 8.043], [0.641, 1.006, 9.827], [2.302, 3.871, 12.011], [0.901, 3.85, 12.783], [9.005, 9.432, 12.104], [2.605, 4.09, 5.571], [10.39, 8.672, 8.474], [1.617, 0.685, 11.112], [8.873, 6.252, 11.607], [8.381, 2.27, 10.962], [7.648, 10.078, 11.512], [7.928, 5.114, 12.283], [1.323, 4.971, 5.945], [8.034, 4.657, 5.668], [4.728, 7.453, 6.092], [4.507, 6.543, 8.545], [7.152, 0.854, 8.792], [3.943, 8.838, 6.388], [2.762, 7.507, 10.238], [4.949, 4.838, 6.393], [10.093, 4.95, 9.77], [9.481, 3.463, 7.492], [6.614, 1.457, 5.595], [8.233, 0.871, 7.573], [0.058, 4.29, 5.206], [7.455, 10.156, 9.876], [9.886, 4.211, 16.097], [3.938, 7.911, 9.202], [1.112, 4.947, 7.573], [1.286, 8.006, 5.926], [9.84, 1.761, 10.436], [3.772, 1.757, 10.044], [4.82, 10.1, 5.961], [6.773, 6.34, 7.359], [8.453, 3.645, 11.772], [10.09, 7.67, 9.712], [9.26, 3.594, 5.875], [5.319, 1.043, 6.451], [2.806, 2.837, 9.264], [4.25, 7.589, 12.267], [3.157, 1.141, 11.429], [9.29, 6.03, 7.556], [9.034, 8.709, 5.847], [0.013, 8.662, 5.198], [8.076, 6.075, 6.475], [2.578, 8.879, 5.537], [1.52, 6.485, 5.448], [8.101, 0.973, 5.95], [6.36, 9.342, 12.192], [2.594, 6.881, 11.763], [10.174, 6.345, 10.649], [1.06, 6.289, 11.442], [3.565, 8.89, 7.967], [4.25, 2.17, 6.055], [3.956, 10.344, 11.978], [7.796, 1.151, 12.034], [6.989, 5.421, 24.096], [5.124, 8.09, 19.425], [4.277, 5.658, 24.196], [1.761, 10.426, 16.002], [2.29, 3.43, 15.505], [1.901, 0.772, 20.376], [9.805, 3.672, 20.017], [4.393, 1.756, 24.235], [8.301, 0.307, 24.238], [6.332, 0.578, 16.554], [4.616, 3.77, 19.498], [4.872, 9.659, 20.483], [7.714, 9.189, 18.2], [7.058, 7.349, 23.409], [1.494, 3.614, 22.626], [5.355, 7.371, 24.629], [0.074, 3.539, 24.215], [10.313, 6.474, 14.031], [2.232, 6.444, 21.066], [3.114, 2.199, 19.261], [2.446, 6.805, 18.245], [8.5, 9.104, 20.273], [8.258, 1.524, 21.946], [6.521, 4.087, 16.511], [9.651, 9.129, 24.031], [9.952, 1.888, 18.287], [0.602, 7.51, 18.21], [2.161, 4.028, 18.377], [8.522, 2.187, 20.02], [8.117, 8.107, 24.802], [8.404, 6.232, 22.265], [9.267, 5.158, 23.789], [5.784, 2.005, 22.802], [8.864, 5.424, 20.45], [2.807, 2.165, 23.154], [4.987, 5.446, 22.381], [0.679, 9.5, 17.461], [2.422, 5.071, 23.633], [3.071, 0.048, 24.395], [8.576, 9.062, 22.32], [6.479, 3.927, 22.647], [7.263, 5.114, 18.851], [3.484, 9.622, 22.016], [4.858, 3.416, 14.38], [10.35, 6.818, 24.275], [4.266, 8.985, 23.865], [3.84, 7.036, 16.564], [0.551, 0.316, 18.976], [4.724, 3.706, 24.71], [5.585, 0.066, 24.355], [8.112, 3.346, 23.694], [2.021, 7.695, 13.123], [10.431, 8.652, 19.748], [6.548, 7.039, 18.383], [2.055, 1.181, 17.69], [9.478, 1.85, 23.572], [6.788, 10.299, 20.647], [0.299, 0.401, 24.183], [2.712, 8.646, 15.936], [3.101, 5.301, 19.661], [6.921, 0.166, 22.73], [8.901, 5.909, 15.558], [2.472, 3.613, 20.814], [2.97, 7.399, 24.091], [1.78, 0.269, 22.662], [4.879, 5.826, 18.029], [1.386, 6.876, 22.884], [5.891, 8.82, 22.462], [0.433, 1.866, 22.166], [0.052, 5.172, 22.136], [0.928, 8.845, 22.998], [7.851, 7.224, 19.957], [3.844, 2.614, 15.533], [10.109, 5.882, 18.827], [1.167, 7.384, 14.697], [4.431, 2.735, 17.237], [3.095, 2.462, 12.434], [0.157, 3.858, 18.059], [7.632, 6.86, 16.69], [6.064, 3.872, 18.135], [2.227, 6.176, 15.459], [0.246, 1.147, 14.86], [6.381, 5.288, 11.876], [5.489, 8.405, 16.761], [4.839, 6.308, 15.127], [0.412, 3.182, 14.598], [9.533, 10.248, 13.861], [5.078, 5.6, 13.327], [6.99, 2.438, 18.69], [7.528, 3.926, 21.012], [0.584, 9.194, 14.726], [8.004, 5.23, 13.917], [8.06, 9.456, 15.185], [6.941, 9.514, 16.581], [10.417, 7.146, 16.36], [4.443, 0.762, 19.493], [9.38, 0.374, 20.091], [3.433, 0.902, 15.159]]}, "structure_after_r2SCAN": {"cell_angstrom": [10.5, 10.5, 30.0], "elements": "O O O Si O O Si Si O O O O O O Si O O Si Si O O O Si O O Si Si Si Si O O O Si Si O O O O O O O O O Si O Si O O O O O O Si Si Si O Si O Si O Si O O Si O Si Si O O O O O O O Hf Hf O O O Hf O O O Hf O Hf Hf O O O O Hf O Hf O O Hf O Hf O Hf O O Hf O Hf O O O O O O Hf O O O O Hf Hf Hf O O O O O Hf O Hf O O O Hf Hf Hf O O Hf O Hf O O O O O Mo O Mo O O In O Mo O O O O O In In In O O O O O Mo O O O O", "tags": "01010100010011000111100111110000001010000111001100110011100000001111001121211112211112222111111121111222212212222111221122211112121121122122112111111111111111111111111111", "positions_angstrom": [[1.491, 1.993, 8.82], [2.302, 3.938, 10.356], [9.067, 2.102, 5.314], [4.864, 9.038, 11.649], [9.126, 8.83, 7.472], [3.134, 5.385, 12.306], [10.117, 4.784, 8.196], [3.852, 3.66, 6.483], [1.049, 8.034, 7.538], [4.994, 8.796, 10.053], [8.272, 7.332, 5.471], [5.706, 0.946, 8.041], [7.371, 2.213, 9.7], [0.28, 10.133, 9.072], [5.2, 6.271, 7.098], [8.322, 10.027, 5.276], [3.523, 3.583, 8.043], [0.654, 1.002, 9.827], [2.288, 3.942, 11.974], [0.859, 3.922, 12.679], [9.043, 9.436, 12.048], [2.605, 4.09, 5.571], [10.39, 8.672, 8.474], [1.626, 0.706, 11.118], [8.838, 6.256, 11.539], [8.399, 2.278, 10.955], [7.672, 10.042, 11.48], [7.954, 5.123, 12.288], [1.323, 4.971, 5.945], [8.034, 4.657, 5.668], [4.728, 7.453, 6.092], [4.507, 6.543, 8.545], [7.152, 0.854, 8.792], [3.943, 8.838, 6.388], [2.746, 7.525, 10.196], [4.949, 4.838, 6.393], [10.107, 4.946, 9.768], [9.481, 3.463, 7.492], [6.614, 1.457, 5.595], [8.233, 0.871, 7.573], [0.058, 4.29, 5.206], [7.446, 10.154, 9.86], [9.926, 4.75, 16.05], [3.943, 7.916, 9.192], [1.112, 4.947, 7.573], [1.286, 8.006, 5.926], [9.853, 1.763, 10.436], [3.771, 1.785, 10.043], [4.82, 10.1, 5.961], [6.773, 6.34, 7.359], [8.458, 3.638, 11.782], [10.075, 7.673, 9.696], [9.26, 3.594, 5.875], [5.319, 1.043, 6.451], [2.801, 2.853, 9.26], [4.25, 7.63, 12.229], [3.161, 1.19, 11.436], [9.29, 6.03, 7.556], [9.034, 8.709, 5.847], [0.013, 8.662, 5.198], [8.076, 6.075, 6.475], [2.578, 8.879, 5.537], [1.52, 6.485, 5.448], [8.101, 0.973, 5.95], [6.37, 9.354, 12.171], [2.562, 6.942, 11.724], [10.162, 6.353, 10.631], [1.038, 6.326, 11.436], [3.565, 8.89, 7.967], [4.25, 2.17, 6.055], [3.985, 10.401, 11.973], [7.858, 1.133, 12.044], [6.982, 6.018, 23.892], [5.138, 8.642, 19.206], [4.27, 6.255, 23.992], [1.669, 10.887, 15.814], [2.225, 3.742, 15.35], [1.875, 1.331, 20.202], [9.795, 4.243, 19.879], [4.387, 2.352, 24.031], [8.294, 0.903, 24.034], [6.263, 1.077, 16.279], [4.649, 4.287, 19.342], [4.874, 10.188, 20.295], [7.653, 9.713, 17.964], [7.052, 7.945, 23.205], [1.488, 4.211, 22.423], [5.348, 7.968, 24.425], [0.068, 4.135, 24.011], [10.194, 7.045, 13.892], [2.254, 7.037, 20.876], [3.11, 2.734, 19.075], [2.456, 7.345, 18.098], [8.464, 9.662, 20.068], [8.253, 2.113, 21.74], [6.354, 4.588, 16.321], [9.644, 9.725, 23.827], [9.99, 2.474, 18.141], [0.618, 8.054, 18.063], [2.243, 4.6, 18.177], [8.519, 2.753, 19.819], [8.111, 8.703, 24.598], [8.397, 6.828, 22.061], [9.26, 5.755, 23.586], [5.777, 2.602, 22.598], [8.844, 5.993, 20.268], [2.801, 2.761, 22.95], [4.98, 6.042, 22.177], [0.613, 10.026, 17.279], [2.416, 5.667, 23.429], [3.065, 0.644, 24.191], [8.569, 9.658, 22.116], [6.472, 4.523, 22.444], [7.299, 5.651, 18.59], [3.474, 10.198, 21.82], [4.819, 3.695, 14.309], [10.343, 7.415, 24.071], [4.26, 9.582, 23.661], [3.796, 7.485, 16.393], [0.535, 0.86, 18.802], [4.717, 4.302, 24.506], [5.578, 0.662, 24.152], [8.105, 3.942, 23.49], [1.996, 7.944, 12.939], [10.412, 9.216, 19.58], [6.552, 7.576, 18.15], [2.039, 1.68, 17.51], [9.472, 2.447, 23.368], [6.778, 10.863, 20.445], [0.292, 0.997, 23.979], [2.592, 9.042, 15.76], [3.15, 5.864, 19.508], [6.914, 0.762, 22.526], [8.939, 6.392, 15.408], [2.476, 4.191, 20.616], [2.963, 7.995, 23.887], [1.774, 0.865, 22.458], [4.876, 6.348, 17.886], [1.38, 7.472, 22.68], [5.885, 9.416, 22.258], [0.42, 2.466, 21.961], [0.048, 5.773, 21.938], [0.922, 9.441, 22.794], [7.839, 7.774, 19.728], [3.778, 2.935, 15.468], [10.135, 6.446, 18.695], [1.16, 7.837, 14.549], [4.384, 3.162, 17.152], [3.078, 2.529, 12.413], [0.232, 4.432, 17.975], [7.614, 7.392, 16.441], [6.051, 4.404, 17.979], [2.18, 6.588, 15.317], [0.136, 1.553, 14.759], [6.4, 5.287, 11.938], [5.445, 8.886, 16.518], [4.801, 6.668, 15.013], [0.253, 3.6, 14.552], [9.508, 10.65, 13.627], [5.051, 5.728, 13.311], [7.016, 2.973, 18.465], [7.484, 4.512, 20.789], [0.638, 9.661, 14.444], [8.191, 5.266, 13.896], [8.027, 9.941, 14.969], [6.884, 10.015, 16.336], [10.431, 7.638, 16.231], [4.428, 1.301, 19.336], [9.319, 0.923, 19.846], [3.442, 1.216, 15.086]]}, "run_times": ["melt and quench of 2 cells with the learned potential PET-MAD, 64 runs (170 atoms): 1,964 to 9,350 s each on 4 vCPUs (AMD EPYC, Intel Xeon).", "r²SCAN relaxation, 128 runs (170 atoms): 116 to 1,309 s each on 16 vCPUs (AMD EPYC, Intel Xeon).", "HSE06 single point, 4 runs (170 atoms): 805 to 995 s each on 16 vCPUs (Intel Xeon)."]}